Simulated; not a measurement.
{"formula": "Gd3Bi2O8", "space_group": "Cm", "property": "band gap", "method": {"name": "HSE06, without phonons or spin–orbit coupling", "program": "dft", "known_error": "In our tests on 56 compounds of Tl, Pb or Bi, HSE06 without spin–orbit coupling missed the measured gap by 0.5 eV on average, and was usually too wide."}, "notes": ["Whether the gap is direct is judged in the zone of the magnetic cell, which is twice as large as the crystal's primitive cell and folds its bands.", "Spin–orbit coupling, which is left out, may narrow or close this gap.", "In our tests on 266 insulators with bismuth, it took 0.45 eV off the gap in the median, and up to 1.7.", "HSE06 with spin–orbit coupling isn't set up here for magnets.", "The remaining notes are on the crystal's structure and ground state.", "The ground state's band edges weren't searched for again with spin–orbit coupling, so its gap with that may be too wide. The ground state's two gaps alone don't show whether spin–orbit coupling has inverted the bands.", "r²SCAN can choose the wrong magnetic order, or give one to a crystal that really has none."], "structure": {"cell": {"a": 13.104, "b": 3.734, "c": 9.614, "beta": 120.55}, "sites": [["Gd", "2a", 0, 0, 0], ["Gd", "2a", 0.1676, 0, 0.7516], ["Gd", "2a", 0.5547, 0, 0.374], ["Bi", "2a", 0.3814, 0, 0.6202], ["Bi", "2a", 0.7774, 0, 0.1813], ["O", "2a", 0.1718, 0, 0.5052], ["O", "2a", 0.1975, 0, 0.0166], ["O", "2a", 0.3558, 0, 0.3379], ["O", "2a", 0.372, 0, 0.8586], ["O", "2a", 0.5814, 0, 0.6364], ["O", "2a", 0.6047, 0, 0.168], ["O", "2a", 0.9488, 0, 0.1958], ["O", "2a", 0.975, 0, 0.7412]], "relaxed_in": "r²SCAN", "starting_structure": "a calculated one from the Materials Project"}, "values": {"band_gap_eV": 0.69, "gap_type": "indirect", "least_direct_gap_eV": 0.82, "band_gap_with_spin_orbit_eV": null}, "ground_state": {"method": "r²SCAN", "program": "dft", "energy_above_hull_meV_per_atom": 98, "band_gap_eV": 0.09, "band_gap_with_spin_orbit_eV": 0.1, "magnetic_order": "antiferromagnetic"}, "run_times": {"this_property": ["HSE06 single point with band energies, 3 runs (26 atoms, 18 k-points, spin-polarised): from 9.2 min to 24 min (both of those: bands at 5 k-points) on 16 vCPUs, summing to 43 min.", "PBEsol+U single point, 2 runs (26 atoms, 8 k-points, spin-polarised): 15 to 36 s each on 4 vCPUs (AMD EPYC).", "PBEsol+U search for the lowest filling of the orbitals (26 atoms, 8 k-points, spin-polarised, light settings): 56 s on 4 vCPUs (AMD EPYC).", "Together these used 12 vCPU-hours."]}}